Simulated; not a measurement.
{"step": "CH2OH* → CHOH* + H*", "face": "ScSi(010)", "about": "Part of a network of reactions for the thermal atomic layer deposition of ScSi on itself. The slab was cut from the crystal at rev-vdW-DF2's lattice (a = 3.975, b = 9.870, c = 3.658 Å), and is 7.6 Å thick, with its lowest 50% of atoms held and Sc and Si outermost. In rev-vdW-DF2 it had the lowest surface energy of 26 endings of 9 low-index faces that aren't polar, each in its smallest cell, at chemical potentials midway between those of the film's equilibria with its two neighbouring solids. In rev-vdW-DF2's tests of this slab with Cl, CO and an adatom, a finer k-mesh than the energies' moved an energy of adsorption by up to 0.01 eV (0.6%), a wider cell (where the site was the same) by 0.007 eV (0.3%), and more held layers by 0.02 eV (1.1%), where the percentages are of those energies' mean size. Its low work function can bring the program's warning of density in the vacuum, but 7.5 Å more vacuum moved the energies of HN(CH₃)₂, CH₃ and Br by at most 0.001 eV (0.1% of their binding).", "method": "Plane-wave PAW DFT in our DFT code. rev-vdW-DF2 made the structures and vibrations, from starts that learned potentials proposed, and r²SCAN+rVV10, optB88-vdW and RPBE are single points on those structures. optB88-vdW is close kin to rev-vdW-DF2, so their agreement shows little, and RPBE has no dispersion, so it binds large fragments too weakly. A star marks what is adsorbed. Each fragment is alone in its cell on a clean face, where a film that grows is crowded and rough. Energies are electronic, with no zero-point energy unless they say so. The slab is Sc32Si32, with its lowest 32 atoms held, in a cell of 1.16 nm² by 25 Å, with a dipole correction. Its k-mesh is 2×2 shifted for structures and 3×3 for energies, which are extrapolated from a Gaussian smearing of 0.2 eV. Each energy had a search for lower electronic states. rev-vdW-DF2's also tested for a magnet, and the other methods have spin only where it found one. Wavenumbers are with the slab held still, so by the reduced mass the stretch of a bond to one of its atoms is too low, by up to about half where that atom is much the lighter. Reactants and products are each at their lowest found, and apart, from runs that aren't among those timed here. Atoms count as bonded within 1.22 times the sum of their covalent radii plus 0.1 Å, and hollows of different stacking aren't told apart.", "search": "The learned potential PET-MAD began 18 scans and 40 guesses with the bonds half made, and refined the lowest, which it also tried at 24 other places. Another learned potential climbed from 32 copies of the lowest tops. DFT tried 4 of the lowest paths, and a lower one may exist. Moves between sites and conformers are taken to be faster than the step. One calculator jumped between all these structures, which is the likely cause of any warning on its trajectory's energy.", "known_errors": ["Against 15 barriers of small molecules on Ru, Rh, Ir and NiAl, derived from measurements (three are those of functionals that match molecular beams, one of them RPBE), the mean absolute error was 0.41 eV (46% of the mean size) in rev-vdW-DF2, 0.50 (55%) in r²SCAN+rVV10, 0.35 (39%) in optB88-vdW and 0.16 (18%) in RPBE. On average rev-vdW-DF2 put the 7 from the gas 0.56 eV (77%) too low, the 5 splittings on the surface 0.29 eV (31%) too low and the 3 recombinations 0.28 eV (22%) too high. In rev-vdW-DF2, 29 differences between them of over 0.2 eV (0.87 on average) were 58% off, and 86% had the right sign. So rev-vdW-DF2 missed our pass mark (0.2 eV and 25%, with differences under 50% off and 85% right in sign). RPBE met it. Trends between faces are barely tested. No measured case had a halogen, a precursor or a large ligand, or was on Mo or a silicide.", "A random 162 steps were searched again on PET-MAD alone, about three times as hard and from another seed. In rev-vdW-DF2 its top was over 0.1 eV lower (about 14% of a typical barrier) in 24, and that much higher in 11. Only 10 of the lower ones were converged saddles that lead to the products, and those were at most 0.5 eV lower.", "As a test of the program alone, VASP made r²SCAN+rVV10 single points on the same structures for 1099 steps of smaller fragments without spin. Its barriers differed from our DFT code's by a mean 0.004 eV (0.6% of their mean size), and by at most 0.03."], "outcome": "The top is a saddle that was converged on DFT's forces, with a negative curvature along its mode. DFT relaxations from its two sides gave the structures before and after it. Those could stop at 0.05 eV/Å, so either may be a shelf and no true minimum.", "top_above_the_reactants_eV": {"rev-vdW-DF2": 1.67, "r²SCAN+rVV10": 1.83, "optB88-vdW": 1.74, "RPBE": 1.88, "range": "0.21 eV, 12% of their mean size (0.16 eV without RPBE)"}, "reaction_energy_eV": {"rev-vdW-DF2": 0.68, "r²SCAN+rVV10": 0.76, "optB88-vdW": 0.7, "RPBE": 0.82, "range": "0.14 eV, 19% of their mean size (0.08 eV without RPBE)", "signs": "agree"}, "rates": {"about": "By transition-state theory, at kT/h over the highest in free energy of the top and the two sides, with no tunnelling, diffusion or count of equivalent paths. Where two fragments meet, a constant is per site, and is to be multiplied by both coverages. The adsorbate's atoms vibrate harmonically on a rigid slab, with imaginary modes and those under 50 cm⁻¹ raised to that, which understates the entropy of what is loosely bound.", "°C": [200, 300, 400], "forward": {"rev-vdW-DF2_zero_point_change_to_the_top_eV": -0.18, "rev-vdW-DF2_prefactor_over_the_top_at_300_°C_per_s": "2.4e+12", "log10_rate_constant_per_s": {"rev-vdW-DF2": [-3.6, -0.8, 1.2], "r²SCAN+rVV10": [-5.3, -2.2, 0.0], "optB88-vdW": [-4.3, -1.4, 0.7], "RPBE": [-5.8, -2.6, -0.3], "range": [2.2, 1.8, 1.5], "range_without_RPBE": [1.7, 1.4, 1.2]}}, "backward": {"rev-vdW-DF2_zero_point_change_to_the_top_eV": -0.04, "rev-vdW-DF2_prefactor_over_the_top_at_300_°C_per_s": "1.3e+13", "log10_rate_constant_per_s": {"rev-vdW-DF2": [2.9, 4.7, 6.0], "r²SCAN+rVV10": [2.0, 4.0, 5.4], "optB88-vdW": [2.3, 4.3, 5.6], "RPBE": [2.1, 4.0, 5.4], "range": [0.9, 0.7, 0.6], "range_without_RPBE": [0.9, 0.7, 0.6]}}}, "in_rev-vdW-DF2": {"apart": {"CH2OH*": "C to 1 Sc; O to 1 Sc", "CHOH*": "C to 2 Sc and 1 Si; O to 1 Sc", "H*": "H to 2 Sc"}, "along_the_path": {"before": {"eV_against_the_top_on_the_structures_mesh": -1.34, "parting_C1–H3_Å": 1.11, "bonded": "C to 1 Sc; O to 1 Sc"}, "top": {"eV_against_the_top_on_the_structures_mesh": 0.0, "parting_C1–H3_Å": 1.73, "bonded": "C to 2 Sc and 1 Si; H to 1 Sc; O to 1 Sc"}, "after": {"eV_against_the_top_on_the_structures_mesh": -0.95, "parting_C1–H3_Å": 3.15, "bonded": "C to 2 Sc and 1 Si; H to 2 Sc; O to 1 Sc"}}, "at_the_top": {"bonds_to_the_slab_Å": {"C1–Si(s)": [2.11], "C1–Sc(s)": [2.29, 2.65], "H3–Sc(s)": [1.93], "O4–Sc(s)": [2.18]}, "own_bonds_Å": {"C1–H2": 1.1, "C1–O4": 1.49, "O4–H5": 0.99}, "bader_charge_e": -1.28, "bader_charges_e": {"C1": -0.34, "H2": 0.01, "H3": -0.38, "O4": -1.1, "H5": 0.53}, "work_function_eV": {"clean": 2.93, "with_it": 3.29}, "d_band_centre_of_the_bonded_atoms_when_clean_eV": 1.38, "largest_move_of_a_slab_atom_Å": 0.14, "wavenumbers_cm-1": "884i 108 174 231 325 437 512 611 742 775 1122 1234 1316 2942 3283", "structure_Å": "C1 0.00 0.00 1.44; H2 -0.64 -0.52 2.16; H3 -0.03 1.66 1.91; O4 1.38 -0.14 1.99; H5 1.68 0.80 2.08; Si(s) -0.60 -0.97 -0.34; Sc(s) -0.75 1.72 0.12; Sc(s) 2.07 -0.94 0.09"}}, "run_times": ["a search for a fragment's poses with the learned potential PET-MAD (69 atoms): 145 s on 16 vCPUs (Intel Xeon).", "a search for a step's saddles with the learned potential PET-MAD (69 atoms): 692 s on 16 vCPUs (AMD EPYC).", "rev-vdW-DF2 search for a saddle and its ends in our DFT code, with the learned potential PET-MAD choosing the steps, 2 runs (69 atoms): 399 to 891 s each on 16 vCPUs (AMD EPYC, Intel Xeon).", "rev-vdW-DF2 relaxation of a slab in our DFT code (64 atoms): 66 s on 16 vCPUs (Intel Xeon).", "rev-vdW-DF2 single point on a slab in our DFT code, with a search for lower electronic states, 3 runs (64 to 69 atoms): 26 to 347 s each on 16 vCPUs (AMD EPYC, Intel Xeon).", "r²SCAN+rVV10 single point on a slab in our DFT code, with a search for lower electronic states, 2 runs (64 to 69 atoms): 99 to 120 s each on 16 vCPUs (AMD EPYC).", "optB88-vdW single point on a slab in our DFT code, with a search for lower electronic states, 2 runs (64 to 69 atoms): 34 to 82 s each on 16 vCPUs (AMD EPYC).", "RPBE single point on a slab in our DFT code, with a search for lower electronic states, 2 runs (64 to 69 atoms): 37 to 48 s each on 16 vCPUs (AMD EPYC, Intel Xeon).", "searches for saddles and their ends with a learned potential, and not DFT (69 atoms): 37 s on one shared H100.", "rev-vdW-DF2 force constants of an adsorbate by finite differences in our DFT code (69 atoms): 655 s on 16 vCPUs (Intel Xeon)."]}